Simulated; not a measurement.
{"formula": "MnZn15", "space_group": "P-6m2", "property": "magnetocrystalline anisotropy and orbital moments", "method": {"name": "r²SCAN with spin–orbit coupling, in the projected form, by second variation, summed by tetrahedra", "program": "dft", "known_error": "On 20 ferromagnetic metals in our tests, given their measured structures and orders, it had the measured easy direction for 16 and the anisotropy constant within a factor of two for 10, but another order can reverse its sign. r²SCAN has no unique form for spins that can tilt. On 60 random magnets with small cells, in the DFT code but with smearing, older PAW data and coarser k-meshes, the spin–orbit part in its multicollinear form, which we trust less, differed from the projected form's by a median of 21%, and had the other sign for 6. In the projected form, second variation came within 10% of self-consistent runs for 56 of the 58 of those that had both."}, "notes": ["The anisotropy is for 0 K, and includes the dipolar energy. We haven't tested the orbital moments against measurements.", "An element's sites are numbered as they come in the structure.", "The remaining notes are on the crystal's structure and ground state.", "r²SCAN can give a metal moments that are too large, or that the real one lacks, and can choose the wrong order."], "caution": "Some of these results are doubtful; see the notes after them.", "structure": {"cell": {"a": 5.502, "c": 8.575}, "sites": [["Mn", "1a", 0, 0, 0], ["Zn", "1b", 0, 0, 0.5], ["Zn", "2h", "1/3", "2/3", 0.2492], ["Zn", "3j", 0.5015, 0.4985, 0], ["Zn", "3k", 0.5, 0.5, 0.5], ["Zn", "6n", 0.8347, 0.1653, 0.2497]], "relaxed_in": "r²SCAN", "starting_structure": "a calculated one from the Alexandria database"}, "values": {"anisotropy_constant_MJ_per_m3": -0.0097, "anisotropy_energy_meV_per_magnetic_atom": -0.014, "easy_plane_at_right_angles_to": "c", "direction_is_clear_of_the_k_point_error": false, "spin_magnetisation_T": 0.17, "orbital_moments_μB": {"spins along c": {"Mn": 0.013}, "spins along a": {"Mn": 0.011}}}, "ground_state": {"method": "r²SCAN", "program": "dft", "energy_above_hull_meV_per_atom": 7, "magnetic_order": "ferromagnetic"}, "notes_on_the_results": {"notes": ["Spin–orbit coupling is added to the collinear state by second variation. In r²SCAN the spin moments within atomic spheres are Mn 3.56, Zn3 −0.04 μB.", "The spins come out lying in the plane at right angles to c. Along c they cost 0.0136 meV per magnetic atom more, so K = −0.0097 MJ/m³, to within about 0.0147 from the k-points and how they are summed. K is too near its error, so which direction is easier isn't settled.", "In meV per magnetic atom, the energy along a less that along c is made of +0.0082 from spin–orbit coupling in second variation with smearing, −0.0093 from removing the smearing and −0.0125 from the dipolar fields between the atoms (without a sample's shape). Half the change in each element's spin–orbit energy is Mn +0.0049, Zn +0.0037. That splits what two elements cause together equally between them, and would add up to the first part if second order were exact. The shares leave out what removing the smearing adds, so they are at best a rough guide to which element causes the anisotropy.", "Orbital moments are means over a site's atoms, projected on orthogonalised (Löwdin) atomic orbitals, in second variation, and positive where parallel to the atom's spin.", "The anisotropy field 2|K|/M would be 0.142 T, but no field, magnetic hardness or energy product is given as a value, since K's sign isn't settled.", "The dipolar part is summed over the spin density of the run without spin–orbit coupling. It leaves out each atom's field on itself, taking an atom to be all the points that lie nearest to it. With touching spheres as the atoms, it would be −0.0128 meV per magnetic atom, in place of −0.0125.", "In its projected form, r²SCAN sees the spin density only along the direction that is being tested, so a tilt of the spins away from that direction has no exchange field.", "The finest k-mesh has 1,960 points. The directions' energies are summed on it by tetrahedra, which have no smearing but converge more slowly with the k-mesh. The density, the spin and orbital moments and the elements' shares have a Gaussian smearing of 0.1 eV. The PAW data and the cutoff, of 528 eV, are the defaults of the DFT code."]}, "run_times": {"this_property": ["r²SCAN single point (16 atoms, 245 k-points, spin-polarised): 53 s on 4 vCPUs (Intel Xeon).", "NumPy and SciPy, dipolar sum over the spin density: 14 s on 4 vCPUs (Intel Xeon).", "r²SCAN single point with force-theorem magnetic anisotropy, continued from the converged state (16 atoms, 245 k-points, 1,960-point k-mesh for the non-self-consistent bands, spin-polarised): 7.5 min on 4 vCPUs (Intel Xeon).", "Together these used 35 vCPU-minutes."]}}